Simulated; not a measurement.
{"step": "BHOC(CH3)(CHC(CH3)(O))* → acac* + BH*", "abbreviations": {"acac": "acetylacetonate, C5H7O2"}, "face": "Ru(10-15)", "about": "Part of a network of reactions for the thermal atomic layer deposition of Ru on itself. The slab was cut from the crystal at rev-vdW-DF2's lattice (a = 2.711, c = 4.276 Å), and is 7.2 Å thick, with its lowest 50% of atoms held. It has narrow (0001) terraces, between steps of both close-packed sorts. In rev-vdW-DF2's tests of this slab with Cl, CO and an adatom, a finer k-mesh than the energies' moved an energy of adsorption by up to 0.01 eV (0.6%), a wider cell (where the site was the same) by 0.01 eV (0.6%), and more held layers by 0.13 eV (7.0%), where the percentages are of those energies' mean size.", "method": "Plane-wave PAW DFT in our DFT code. rev-vdW-DF2 made the structures and vibrations, from starts that learned potentials proposed, and r²SCAN+rVV10, optB88-vdW and RPBE are single points on those structures. optB88-vdW is close kin to rev-vdW-DF2, so their agreement shows little, and RPBE has no dispersion, so it binds large fragments too weakly. A star marks what is adsorbed. Each fragment is alone in its cell on a clean face, where a film that grows is crowded and rough. Energies are electronic, with no zero-point energy unless they say so. The slab is Ru80, with its lowest 40 atoms held, in a cell of 1.35 nm² by 25 Å, with a dipole correction. Its k-mesh is 2×2 shifted for structures and 3×3 for energies, which are extrapolated from a Gaussian smearing of 0.2 eV. Each energy had a search for lower electronic states. rev-vdW-DF2's also tested for a magnet, and the other methods have spin only where it found one. Wavenumbers are with the slab held still, so by the reduced mass the stretch of a bond to one of its atoms is too low, by up to about half where that atom is much the lighter. Reactants and products are each at their lowest found, and apart, from runs that aren't among those timed here. Atoms count as bonded within 1.22 times the sum of their covalent radii plus 0.1 Å, and hollows of different stacking aren't told apart.", "search": "The learned potential PET-MAD began 18 scans and 40 guesses with the bonds half made, and refined the lowest, which it also tried at 24 other places. Another learned potential climbed from 32 copies of the lowest tops. DFT tried 2 of the lowest paths, and a lower one may exist. Moves between sites and conformers are taken to be faster than the step. One calculator jumped between all these structures, which is the likely cause of any warning on its trajectory's energy.", "known_errors": ["Against 15 barriers of small molecules on Ru, Rh, Ir and NiAl, derived from measurements (three are those of functionals that match molecular beams, one of them RPBE), the mean absolute error was 0.41 eV (46% of the mean size) in rev-vdW-DF2, 0.50 (55%) in r²SCAN+rVV10, 0.35 (39%) in optB88-vdW and 0.16 (18%) in RPBE. On average rev-vdW-DF2 put the 7 from the gas 0.56 eV (77%) too low, the 5 splittings on the surface 0.29 eV (31%) too low and the 3 recombinations 0.28 eV (22%) too high. In rev-vdW-DF2, 29 differences between them of over 0.2 eV (0.87 on average) were 58% off, and 86% had the right sign. So rev-vdW-DF2 missed our pass mark (0.2 eV and 25%, with differences under 50% off and 85% right in sign). RPBE met it. Trends between faces are barely tested. No measured case had a halogen, a precursor or a large ligand, or was on Mo or a silicide.", "A random 162 steps were searched again on PET-MAD alone, about three times as hard and from another seed. In rev-vdW-DF2 its top was over 0.1 eV lower (about 14% of a typical barrier) in 24, and that much higher in 11. Only 10 of the lower ones were converged saddles that lead to the products, and those were at most 0.5 eV lower.", "As a test of the program alone, VASP made r²SCAN+rVV10 single points on the same structures for 1099 steps of smaller fragments without spin. Its barriers differed from our DFT code's by a mean 0.004 eV (0.6% of their mean size), and by at most 0.03."], "outcome": "The top is a saddle that was converged on DFT's forces, with a negative curvature along its mode. DFT relaxations from its two sides gave the structures before and after it. Those could stop at 0.05 eV/Å, so either may be a shelf and no true minimum.", "top_above_the_reactants_eV": {"rev-vdW-DF2": 0.61, "r²SCAN+rVV10": 0.58, "optB88-vdW": 0.65, "RPBE": 0.49, "range": "0.16 eV, 27% of their mean size (0.07 eV without RPBE)"}, "reaction_energy_eV": {"rev-vdW-DF2": -0.12, "r²SCAN+rVV10": -0.25, "optB88-vdW": -0.1, "RPBE": -0.38, "range": "0.28 eV, 132% of their mean size (0.15 eV without RPBE)", "signs": "agree"}, "rates": {"about": "By transition-state theory, at kT/h over the highest in free energy of the top and the two sides, with no tunnelling, diffusion or count of equivalent paths. Where two fragments meet, a constant is per site, and is to be multiplied by both coverages. The adsorbate's atoms vibrate harmonically on a rigid slab, with imaginary modes and those under 50 cm⁻¹ raised to that, which understates the entropy of what is loosely bound.", "°C": [200, 300, 400], "forward": {"rev-vdW-DF2_zero_point_change_to_the_top_eV": -0.07, "rev-vdW-DF2_prefactor_over_the_top_at_300_°C_per_s": "1.3e+13", "log10_rate_constant_per_s": {"rev-vdW-DF2": [7.2, 8.3, 9.1], "r²SCAN+rVV10": [7.6, 8.6, 9.3], "optB88-vdW": [6.8, 8.0, 8.8], "RPBE": [8.6, 9.4, 10.0], "range": [1.8, 1.4, 1.2], "range_without_RPBE": [0.8, 0.6, 0.5]}}, "backward": {"rev-vdW-DF2_zero_point_change_to_the_top_eV": -0.03, "rev-vdW-DF2_prefactor_over_the_top_at_300_°C_per_s": "4.7e+12", "log10_rate_constant_per_s": {"rev-vdW-DF2": [5.1, 6.4, 7.4], "r²SCAN+rVV10": [4.1, 5.6, 6.7], "optB88-vdW": [4.9, 6.3, 7.3], "RPBE": [3.7, 5.3, 6.4], "range": [1.4, 1.1, 1.0], "range_without_RPBE": [1.0, 0.8, 0.7]}}}, "in_rev-vdW-DF2": {"apart": {"BHOC(CH3)(CHC(CH3)(O))*": "B to 3 Ru; H to 1 Ru; C to 1 Ru (×3); O to 1 Ru", "BH*": "B to 4 Ru; H to 1 Ru", "acac*": "O to 1 Ru (×2); C to 1 Ru (×2)"}, "along_the_path": {"before": {"eV_against_the_top_on_the_structures_mesh": -0.14, "parting_B1–O3_Å": 1.54, "bonded": "B to 5 Ru; H to 2 Ru; O to 1 Ru (×2); C to 1 Ru (×2)"}, "top": {"eV_against_the_top_on_the_structures_mesh": 0.0, "parting_B1–O3_Å": 1.97, "bonded": "B to 4 Ru; H to 2 Ru; O to 1 Ru (×2); C to 1 Ru (×2)"}, "after": {"eV_against_the_top_on_the_structures_mesh": -0.27, "parting_B1–O3_Å": 2.86, "bonded": "B to 4 Ru; H to 1 Ru; O to 1 Ru (×2); C to 1 Ru (×2)"}}, "at_the_top": {"bonds_to_the_slab_Å": {"B1–Ru(s)": [2.14, 2.15, 2.32, 2.35], "H2–Ru(s)": [2.0, 2.0], "O3–Ru(s)": [2.2], "C9–Ru(s)": [2.27], "C11–Ru(s)": [2.23], "O16–Ru(s)": [1.98]}, "own_bonds_Å": {"B1–H2": 1.36, "O3–C4": 1.31, "C4–C5": 1.49, "C4–C9": 1.43, "C9–C11": 1.47, "C11–C12": 1.52, "C11–O16": 1.35}, "bader_charge_e": -0.8, "bader_charges_e": {"B1": 0.41, "O3": -1.11, "C4": 0.69, "C5": -0.0, "C9": -0.13, "C11": 0.52, "C12": 0.02, "O16": -1.01}, "work_function_eV": {"clean": 4.87, "with_it": 4.39}, "d_band_centre_of_the_bonded_atoms_when_clean_eV": -1.42, "largest_move_of_a_slab_atom_Å": 0.12, "wavenumbers_cm-1": "234i 69 85 98 132 137 146 186 216 253 291 330 368 381 409 450 486 514 531 577 614 800 848 864 882 969 978 985 999 1117 1188 1234 1316 1337 1343 1396 1402 1417 1419 1429 1519 2892 2915 2960 2984 3028 3046 3060", "structure_Å": "B1 0.00 0.00 0.11; H2 0.98 0.08 1.05; O3 -1.62 -0.14 1.22; C4 -2.23 0.81 1.88; C5 -1.37 1.86 2.49; H6 -0.69 2.28 1.73; H7 -0.74 1.40 3.27; H8 -1.96 2.67 2.94; C9 -3.65 0.84 2.07; H10 -3.98 1.69 2.67; C11 -4.60 -0.28 2.01; C12 -5.92 -0.07 2.72; H13 -6.67 -0.77 2.33; H14 -5.79 -0.27 3.80; H15 -6.30 0.96 2.61; O16 -4.20 -1.56 1.93; Ru(s) -0.19 -1.43 -1.49; Ru(s) -0.49 1.32 -1.50; Ru(s) 2.03 -1.16 -0.10; Ru(s) 1.74 1.52 -0.11; Ru(s) -2.55 -0.33 -0.76; Ru(s) -4.77 0.88 0.10; Ru(s) -4.56 -1.89 0.02"}}, "run_times": ["a search for a fragment's poses with the learned potential PET-MAD (96 atoms): 1,089 s on 16 vCPUs (AMD EPYC).", "a search for a step's saddles with the learned potential PET-MAD (96 atoms): 829 s on 16 vCPUs (Intel Xeon).", "rev-vdW-DF2 search for a saddle and its ends in our DFT code, with the learned potential PET-MAD choosing the steps (96 atoms): 1,775 s on 16 vCPUs (Intel Xeon).", "rev-vdW-DF2 relaxation of a slab in our DFT code (80 atoms): 45 s on 16 vCPUs (AMD EPYC).", "rev-vdW-DF2 single point on a slab in our DFT code, with a search for lower electronic states, 3 runs (80 to 96 atoms): 31 to 496 s each on 16 vCPUs (AMD EPYC).", "r²SCAN+rVV10 single point on a slab in our DFT code, with a search for lower electronic states, 2 runs (80 to 96 atoms): 170 to 246 s each on 16 vCPUs (AMD EPYC).", "optB88-vdW single point on a slab in our DFT code, with a search for lower electronic states, 2 runs (80 to 96 atoms): 45 to 191 s each on 16 vCPUs (AMD EPYC, Intel Xeon).", "RPBE single point on a slab in our DFT code, with a search for lower electronic states, 2 runs (80 to 96 atoms): 39 to 107 s each on 16 vCPUs (AMD EPYC, Intel Xeon).", "searches for saddles and their ends with a learned potential, and not DFT (96 atoms): 32 s on one shared H100.", "rev-vdW-DF2 force constants of an adsorbate by finite differences in our DFT code, 3 runs (96 atoms): 747 to 1,204 s each on 16 vCPUs (AMD EPYC)."]}